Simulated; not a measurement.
{"formula": "BaMg2As2", "space_group": "I4/mmm", "property": "relaxed structure and formation energy", "method": {"name": "r²SCAN+rVV10", "program": "dft"}, "notes": ["A learned potential took the relaxation's first steps, and DFT finished it. No distortion of lower symmetry was looked for, except any that an order of spins or orbitals brings, so the crystal may be unstable against one.", "The hull is built from a list of measured and predicted phases of these elements, in the same method. Most of those were relaxed by a learned potential and then loosely by DFT, which in a few left the potential's cell as it was.", "The formation energy is relative to bcc Ba, hcp Mg and grey As."], "caution": "Some of these results are doubtful; see the notes after them.", "structure": {"cell": {"a": 4.314, "c": 13.715}, "sites": [["Ba", "2a", 0, 0, 0], ["Mg", "4d", 0, 0.5, 0.25], ["As", "4e", 0, 0, 0.3637]], "relaxed_in": "r²SCAN+rVV10", "before_relaxation": {"source": "a calculated one from the Alexandria database", "space_group": "I4/mmm", "cell": {"a": 4.362, "c": 13.852}, "sites": [["Ba", "2a", 0, 0, 0], ["Mg", "4d", 0, 0.5, 0.25], ["As", "4e", 0, 0, 0.3647]]}}, "values": {"formation_energy_eV_per_atom": -1.124, "energy_above_hull_meV_per_atom": 30, "cohesive_energy_eV_per_atom": 3.52, "band_gap_eV": 0.9, "gap_is_direct": false, "least_direct_gap_eV": 1.37, "density_g_per_cm3": 4.37, "volume_Å3_per_atom": 25.52, "magnetic_order": "none", "dimensions_of_bonding": 3, "is_polar": false, "nearest_neighbours_Å": {"Mg–As": 2.66, "Ba–As": 3.58}, "neighbours": {"Ba": "8 As at 3.58 Å [BaAs₈ cube]", "Mg": "4 As at 2.66 Å [MgAs₄ tetrahedron]", "As": "4 Mg at 2.66 Å and 4 Ba at 3.58 Å"}, "shortest_distances_of_other_pairs_Å": {"Mg–Mg": 3.05}, "lowest_mixture_of_other_formulas": [{"formula": "Mg3As2", "space_group": "Ia-3", "share_of_atoms": 0.5, "formation_energy_eV_per_atom": -0.78, "structure_is_from": "the Materials Project"}, {"formula": "Ba2MgAs2", "space_group": "Ibam", "share_of_atoms": 0.5, "formation_energy_eV_per_atom": -1.275, "structure_is_by_analogy": true}], "energy_above_that_mixture_meV_per_atom": -97}, "notes_on_the_results": {"notes": ["Through its 8 As, Ba shares faces with 4 Ba, edges with 4 Ba and 8 Mg, and corners with 16 Mg. Through its 4 As, Mg shares edges with 4 Ba and 4 Mg, and corners with 8 Ba and 4 Mg (Mg–As–Mg 108°).", "The crystal lies 30 meV per atom above another structure of this formula, one from the Materials Project in space group P-3m1. That structure has a formation energy of −1.154 eV per atom and 26.7 Å³ per atom, and is listed with 5 atoms in its primitive cell. On its own mesh of k-points, that structure's gap is 1.5 eV in r²SCAN+rVV10. The Materials Project or the COD lists a sample in that space group.", "No moments survive from a start with parallel spins.", "The band gap is indirect, from a point near k = (0.2, 0.2, 0) to the zone-boundary point k = (0, 0, 1). The least direct gap lies at Γ. Here k is in the reciprocal axes of the conventional cell.", "At its size, the gap in r²SCAN+rVV10 is typically 20 to 40% too narrow, by our tests, and can be under half the real one."], "on_the_method": {"known_error": "On compounds with a large volume per atom in our tests, it missed measured formation enthalpies by 0.06 eV per atom and volumes by 1.7% on average. Its competing phases and elements may have used any of our builds. Put on one zero, their energies agreed within 0.13 meV per atom in nine of ten, but about one magnetic run in fifty ended in another state."}}, "run_times": {"relaxation_and_ground_state": ["The learned potential PET-MAD, first guess at the structure, which DFT may not use (5 atoms): 10 s on 4 vCPUs (Intel Xeon).", "r²SCAN+rVV10 single point, 2 runs (5 atoms): 7 s (64 k-points, spin-polarised) and 7 s (288 k-points) on 4 vCPUs (AMD EPYC).", "r²SCAN+rVV10 relaxation, 2 runs (5 atoms): 11 s (64 k-points, 5 steps) and 11 s (147 k-points, 2 steps) on 4 vCPUs (AMD EPYC).", "r²SCAN+rVV10 single point with band energies, 2 runs (5 atoms, 200 k-points): 14 s (bands at 21 k-points) and 21 s (bands at 112 k-points) on 4 vCPUs (AMD EPYC).", "Together these used 5.4 vCPU-minutes."]}}